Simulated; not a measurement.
{"formula": "SrTa4O11", "space_group": "P6_322", "property": "infrared spectrum", "method": {"name": "r²SCAN, from the harmonic vibrations at Γ and the Born charges", "program": "dft", "known_error": "In our tests of r²SCAN on 200 measured infrared and Raman lines of 41 crystals, half of the frequencies were within 1.6% and nine in ten within 7%, soft ones worst, but no intensity was compared with a measurement."}, "notes": ["By symmetry, the optical modes are 6A1 + 16E2, seen in Raman spectra alone; 9A2, seen in infrared spectra alone; 15E1, seen in both Raman and infrared spectra; and 8B1 + 8B2, seen in neither.", "The lines are at their harmonic, transverse frequencies. Stability away from Γ wasn't calculated. Only some are described one by one, mostly the strongest. Intensities are areas, averaged over directions and for a mole of the formula as it's written. A relative one has the largest as 100, and is null where symmetry forbids the line. Brackets give the direction of the field that is absorbed. Only the main shares of the kinetic energy are given. A line with no motion named may still stretch bonds.", "The values leave out spin–orbit coupling.", "The remaining notes are on the crystal's structure and ground state.", "In a wide-gap oxide of Ti, V, Nb, Ta, Mo or W, the gap in r²SCAN is typically 0 to 15% below the measured edge of absorption, by our tests.", "With spin–orbit coupling a gap in r²SCAN is usually too narrow, so it needn't be nearer the real one than the gap without."], "caution": "Some of these results are doubtful; see the notes after them.", "structure": {"cell": {"a": 6.263, "c": 12.356}, "sites": [["Sr", "2c", "1/3", "2/3", 0.25], ["Ta", "2d", "1/3", "2/3", 0.75], ["Ta", "6g", 0.6433, 0, 0], ["O", "4f", "1/3", "2/3", 0.0342], ["O", "6g", 0.2448, 0, 0], ["O", "12i", 0.0624, 0.4343, 0.6542]], "relaxed_in": "r²SCAN", "starting_structure": "a measured one from the Crystallography Open Database"}, "values": {"infrared_active_lines": 24, "strongest_line_cm-1": 266, "its_intensity_km_per_mol": 4026, "total_intensity_km_per_mol": 27153, "highest_polar_longitudinal_frequency_cm-1": 894, "lines": [{"frequency_cm-1": 64, "symmetry": "E2", "relative_intensity": null, "raman_active": true, "kinetic_energy": "Ta 92%"}, {"frequency_cm-1": 186, "symmetry": "A2 (∥ c)", "relative_intensity": 50, "raman_active": false, "kinetic_energy": "Sr 42%, O 35%, Ta 23%"}, {"frequency_cm-1": 266, "symmetry": "E1 (⊥ c)", "relative_intensity": 100, "raman_active": true, "kinetic_energy": "O 63%, Ta 37%"}, {"frequency_cm-1": 343, "symmetry": "A2 (∥ c)", "relative_intensity": 53, "raman_active": false, "kinetic_energy": "O 54%, Ta 45%"}, {"frequency_cm-1": 352, "symmetry": "A2 (∥ c)", "relative_intensity": 64, "raman_active": false, "kinetic_energy": "O 90%"}, {"frequency_cm-1": 414, "symmetry": "E1 (⊥ c)", "relative_intensity": 79, "raman_active": true, "kinetic_energy": "O 87%"}, {"frequency_cm-1": 487, "symmetry": "E1 (⊥ c)", "relative_intensity": 36, "raman_active": true, "kinetic_energy": "O 99%", "motion": "stretches Ta–O"}, {"frequency_cm-1": 527, "symmetry": "A2 (∥ c)", "relative_intensity": 63, "raman_active": false, "kinetic_energy": "O 96%", "motion": "stretches Ta–O"}, {"frequency_cm-1": 563, "symmetry": "E1 (⊥ c)", "relative_intensity": 46, "raman_active": true, "kinetic_energy": "O 98%", "motion": "stretches Ta–O"}, {"frequency_cm-1": 904, "symmetry": "A1", "relative_intensity": null, "raman_active": true, "kinetic_energy": "O 100%", "motion": "stretches Ta–O"}], "all_absorbing_lines_cm-1": [99, 108, 112, 162, 186, 193, 210, 218, 239, 266, 313, 343, 347, 352, 409, 413, 414, 487, 527, 563, 623, 627, 655, 872], "their_relative_intensities": [6, 19, 19, 26, 50, 3, 5, 29, 6, 100, 2, 53, 4, 64, 25, 9, 79, 36, 63, 46, 0, 9, 5, 13]}, "ground_state": {"method": "r²SCAN", "program": "dft", "energy_above_hull_meV_per_atom": 0, "magnetic_order": "none"}, "notes_on_the_results": {"notes": ["The Born charges, as means over directions and each element's atoms, are 2.52 for Sr, 7.27 for Ta and −2.87 for O.", "The stiffness against its softest strain is too small, or too uncertain, to tell whether the structure is mechanically stable."]}, "run_times": {"this_property": ["r²SCAN DFPT Γ-point phonons, permittivity and Born charges with their ground state (32 atoms, 32 k-points, 32-point k-mesh for the field's response in a reduced basis): 16 min on 16 vCPUs (Intel Xeon)."]}}